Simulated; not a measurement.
{"formula": "Cs3Sr2US6", "space_group": "C2/m", "property": "effective masses", "method": {"name": "r²SCAN+rVV10 without spin–orbit coupling or phonons, as the bare bands' conductivity masses, averaged over each edge's carriers at 300 K", "program": "The DFT code and BoltzTraP2 26.3.1"}, "notes": ["A carrier's mass is the harmonic mean over directions.", "The distance to the next band is the least at one k-point, among the states within 0.1 eV of the edge.", "A density-of-states mass is that of one band with both spins which would hold as many carriers.", "The moments are held in their order, which a real crystal may have lost at 300 K. Another order, even of nearly the same energy, can halve or double a heavy mass.", "Values are capped at 50 mₑ. A heavier mass is only rough, and the interpolation's noise can make it far too light.", "In reality an actinide's 5f bands are much changed by spin–orbit coupling and by correlation, which are left out, so the figures for any edge that is made of them are only a rough guide.", "Coordinates of k are in the reciprocal axes of the conventional cell.", "The remaining notes are on the crystal's structure and ground state.", "A partly filled 5f shell has several states in r²SCAN, and a calculation can end in one that is up to 0.1 eV per atom above the lowest, with another gap and another ranking of the magnetic orders.", "The ground state's moments on uranium are the spins alone, without the orbital moments that spin–orbit coupling brings. The real moments on uranium, and their order, may be quite different, or they may vanish.", "r²SCAN puts the filled 5f levels of uranium too high and the empty ones too low, so the real gap may be much wider than r²SCAN's.", "With spin–orbit coupling a gap in r²SCAN+rVV10 is usually too narrow, so it needn't be nearer the real one than the gap without.", "r²SCAN+rVV10 can choose the wrong magnetic order, or give one to a crystal that really has none."], "caution": "Some of these results are doubtful; see the notes after them.", "values": {"electron_mass_mₑ": 6.2, "electron_masses_by_direction_mₑ": {"at 11° from [10−1]": 3.8, "along b": 8.3, "at 4° from [101]": 9.7}, "electron_density_of_states_mass_mₑ": 7.9, "effective_density_of_conduction_states_at_300_K_per_cm3": 5.5e+20, "conduction_bottom_at": "zone-boundary point k = (0, 0, 0.5)", "distance_to_the_next_conduction_band_of_its_spin_eV": 0.01, "distance_to_the_conduction_bottom_of_the_other_spin_eV": 0.42, "hole_mass_mₑ": "over 50", "hole_masses_by_direction_mₑ": {"at 7° from the normal to the bc plane": "over 50", "along b": "over 50", "at 7° from c": "over 50"}, "hole_density_of_states_mass_mₑ": 20, "effective_density_of_valence_states_at_300_K_per_cm3": 2.3e+21, "valence_top_at": "Γ", "distance_to_the_next_valence_band_of_its_spin_eV": 0.59, "distance_to_the_valence_top_of_the_other_spin_eV": 0.64}, "structure": {"cell": {"a": 7.372, "b": 12.737, "c": 8.339, "beta": 106.98}, "sites": [["Cs", "2a", 0, 0, 0], ["Cs", "4g", 0, 0.3241, 0], ["Sr", "4h", 0, 0.1658, 0.5], ["U", "2d", 0, 0.5, 0.5], ["S", "4i", 0.2667, 0, 0.691], ["S", "8j", 0.2112, 0.3508, 0.6862]], "relaxed_in": "r²SCAN+rVV10", "starting_structure": "a calculated one from the Alexandria database"}, "ground_state": {"method": "r²SCAN+rVV10", "program": "dft", "energy_above_hull_meV_per_atom": 0, "magnetic_order": "ferromagnetic", "kind_of_order_is_decided_in_this_method": false}, "notes_on_the_results": {"notes": ["The valence band comes within 0.02 eV of its top at the zone-boundary point k = (0, 0, 0.5) too.", "Holes, whose edge lies at Γ: 2900 mₑ at 7° from the normal to the bc plane, 3200 along b and 7500 at 7° from c, with a harmonic mean of 3800. Their band comes within 0.02 eV of that edge at the zone-boundary point k = (0, 0, 0.5), where the gap counts as direct. Their density-of-states mass, that of one band with both spins which would hold as many carriers as all their valleys do, is 20.4 mₑ. At the edge's own wavevector, the next band of its spin lies 0.81 eV lower. Among the states within 0.1 eV of the edge, that vertical distance falls to about 0.59 eV. The other spin's edge lies about 0.64 eV lower.", "HSE06 puts the valence top at zone-boundary point k = (0, 1, 0.5), so the holes' masses may differ from these.", "The gap of these bands, 1.47 eV, is well under HSE06's, 2.83, so their edges may be other states than the real ones, or have other shapes.", "The remaining notes are on the crystal's structure and ground state.", "The magnetic order is undecided, since the lowest states are too close to rank with confidence. The spins lie 7.4 Å or more apart and hardly couple, so they would be paramagnetic at all but the lowest temperatures."], "on_the_method": {"known_error": "We have no test on magnets or on bands as narrow as its electrons' and holes', whose masses depend strongly on the functional, and whose real carriers often hop as small polarons."}}, "run_times": {"this_property": ["r²SCAN+rVV10 single point with band energies, 5 runs (12 atoms, 100 k-points, spin-polarised): from 19 s (bands at 19 k-points) to 97 s (bands at 320 k-points) on 16 vCPUs, summing to 3.6 min.", "BoltzTraP2, band interpolation and Boltzmann transport (12 atoms, 8 bands, 324 irreducible k-points): 6 s on 4 vCPUs (Intel Xeon).", "Together these used 58 vCPU-minutes."]}}